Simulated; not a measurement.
{"formula": "Cs2CuCl4", "space_group": "Pnma", "property": "the elastic constants, and the bulk, shear and Young's moduli, in a hybrid", "method": {"name": "small strains in a hybrid, starting from the crystal as relaxed in HSEsol", "program": "dft", "run_in": "HSEsol", "as_run": ["The DFT code strained the relaxed crystal in HSEsol. Its stresses aren't corrected for its coarse k-mesh, since we make no such correction for a magnetic insulator."], "by_quantity": ["elastic constant C₁₁, elastic constant C₁₂, elastic constant C₁₃, elastic constant C₃₃, elastic constant C₄₄, elastic constant C₆₆: HSEsol; from a calculation that gave no moduli"], "in_general": "The crystal is strained slightly along each independent direction, in the hybrid that relaxed it and its own magnetic order. Each cell's atoms are relaxed on a coarse k-mesh, and r²SCAN's change of stress on a fine one corrects for that, except in a magnetic or correlated insulator, or where a strain nearly closes r²SCAN's gap. The moduli are Hill's means at 0 K. The DFT code relaxes the crystal and each strained cell's atoms, and gives the stresses. Our own scripts combine them and fit the constants."}, "notes": ["The DFT code strained the relaxed crystal in HSEsol. Its stresses aren't corrected for its coarse k-mesh, since we make no such correction for a magnetic insulator."], "caution": "Some of these results are doubtful; see the notes after them.", "values": {"bulk_modulus_in_GPa": null, "shear_modulus_in_GPa": null, "Young's_modulus_in_GPa": null}, "structure": {"cell": {"a": 9.736, "b": 7.552, "c": 12.22}, "sites": [["Cs", "4c", 0.0099, 0.25, 0.1736], ["Cs", "4c", 0.1332, 0.25, 0.6009], ["Cu", "4c", 0.2311, 0.25, 0.9166], ["Cl", "4c", 0.0071, 0.25, 0.8759], ["Cl", "4c", 0.3475, 0.25, 0.0742], ["Cl", "8d", 0.2107, 0.0169, 0.3581]], "relaxed_in": "HSEsol", "starting_structure": "a measured one from the Crystallography Open Database"}, "notes_on_the_results": {"notes": ["Elastic constants in GPa (atoms relaxed under strains of about 1%, x along a and y in the plane of a and b): C₁₁ = 21.3, C₁₂ = 6.8, C₁₃ = 11.2, C₂₂ = 23.9, C₂₃ = 8.3, C₃₃ = 21.6, C₄₄ = −1.4, C₅₅ = 5.7, C₆₆ = 2.7.", "The crystal is mechanically unstable, and has no moduli: the strain ε₄ lowers its energy. That strain's stiffness is so near zero that a small error could reverse this."], "on_the_method": {"caveats": ["The crystal is mechanically unstable, and has no moduli: the strain ε₄ lowers its energy. That strain's stiffness is so near zero that a small error could reverse this."]}}, "run_times": {"this_calculation": ["HSEsol relaxation in a fixed cell for the elastic constants, 7 runs (28 atoms, 12 k-points, spin-polarised): from 8.6 min (3 steps) to 71 min (8 steps) on 32 vCPUs (AMD EPYC), summing to 5.3 h."]}}